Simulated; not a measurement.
{"formula": "MgZnSe2", "space_group": "P3m1", "property": "spin–orbit splittings at the band edges", "method": {"name": "r²SCAN with spin–orbit coupling", "program": "dft", "known_error": "In our tests on 11 semiconductors with no atom heavier than tellurium, r²SCAN's split-off energies were typically 5% under the measured ones (in Carrier and Wei, arXiv:cond-mat/0403409), while its gaps are usually too narrow, and its spin splittings have had only one test against measurement (Sakano et al., arXiv:1205.3005)."}, "notes": ["The bands, and so the gap, were made self-consistent with spin–orbit coupling, with no atom moved.", "The remaining notes are on the crystal's structure and ground state.", "The gap in r²SCAN is typically 20 to 30% too narrow, by our tests."], "caution": "The crystal's structure or ground state is in some doubt; see the notes after the results.", "structure": {"cell": {"a": 3.982, "c": 6.545}, "sites": [["Mg", "1a", 0, 0, 0], ["Zn", "1b", "1/3", "2/3", 0.4677], ["Se", "1b", "1/3", "2/3", 0.8312], ["Se", "1c", "2/3", "1/3", 0.311]], "relaxed_in": "r²SCAN", "starting_structure": "a calculated one from the Alexandria database"}, "values": {"r²SCAN_gap_without_the_coupling_eV": 1.95, "r²SCAN_gap_with_the_coupling_eV": 1.82, "valence_top_at": "Γ", "conduction_bottom_at": "Γ", "valence_split_off_energy_eV": 0.38, "valence_spin_splitting_meV": 0, "valence_spin_splitting_coefficient_α_eV_Å": "under 0.05", "conduction_spin_splitting_meV": 0, "conduction_spin_splitting_coefficient_α_eV_Å": 0.1}, "ground_state": {"method": "r²SCAN", "program": "dft", "energy_above_hull_meV_per_atom": 95, "magnetic_order": "none"}, "notes_on_the_results": {"notes": ["Without the coupling, the valence edge at Γ has three levels within 28 meV. With it, the second pair of levels there lies 25 meV lower than the first, and the third 394 meV lower. That fits one threefold level which the crystal field has split, with a split-off energy of 381 meV, though the levels' orbitals weren't examined.", "Without the coupling, the conduction edge isn't a threefold level that lies clear of the other bands, so it gets no split-off energy.", "Spins at the valence edge: the band's two branches lie within 1 meV of each other. Near Γ they have no splitting that is linear in k, or one with a coefficient under 0.05 eV Å. The fit gives about 0.010, which is too small to be resolved here.", "Spins at the conduction edge: the band's two branches lie within 1 meV of each other. Near Γ they part by 2αk, with a linear coefficient α of 0.10 eV Å across [0 0 1] and next to nothing along it. The spins circle round the point at right angles to k, in Rashba's pattern. Their component along any one axis makes up at most 50% of their squared length, with each direction of k weighted by its splitting squared. Rashba's pattern makes up 100% of the spins' squared length, with the same weights.", "The remaining notes are on the crystal's structure and ground state.", "Another structure of this formula, one from Alexandria in space group Pna2_1, lies 82 meV per atom below the crystal."]}, "run_times": {"this_property": ["r²SCAN+SOC single point with band energies (4 atoms, 144 k-points, with a search for the band edges over many further k-points): 9 s on 16 vCPUs (AMD EPYC)."]}}